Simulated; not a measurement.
{"material": "amorphous SiO₂/largely crystalline HfO₂ with an oxide layer of 75% La and 25% Li", "family": "dipole layers between amorphous silica and largely crystalline hafnia", "design": {"dopant": "La", "codopant": "Li", "share": 25}, "added_cations_1e14_per_cm2": {"La": 5.44, "Li": 1.81}, "method": "Learned potentials made this structure. NEP89 quenched the two films, and PET-MAD relaxed them, and then, with every mass set to 25 u, melted the middle of the stack at 5000 K, held it at 3200 K for 4.5 ps, cooled it to 1400 K in 9 ps and then to 100 K, and relaxed it. r²SCAN at 500 eV (PAW, Γ point, dipole correction) then relaxed it for up to 12 steps, towards 0.12 eV/Å. Atoms tagged 0 stayed where the potentials put them, and those tagged 2 moved as one body. The undoped stacks' and crystalline oxides' values were calculated beforehand in the DFT code, with the same PAW files. A threshold shift is the vacuum step of a blank, which is the same stack with a layer of HfO₂, less this stack's.", "check_against_measurements": "This method missed its check: for six elements, differences between mean shifts were 0.32 V off, where 0.25 was allowed and predicting no change gives 0.44. That supports a large change's direction, and not its size. The other quantities are unchecked. No measured shift was compared for Li.", "limits": "There is no silicon channel, gate metal or fixed charge, and the layer was put at the interface by hand. The potentials have no explicit long-range electrostatics. PET-MAD's energies favour large dipoles more than r²SCAN's do, so it probably exaggerates differences between layers. The slab's free faces can set its gap. The melt's height is fixed by an assumed volume for each oxide, which the added thickness mostly repeats.", "note": "This is one small glass. Its step scatters from glass to glass by 0.6 to 1.2 V, depending on the layer, so only the mean of many is a prediction. A state's shares are as the DFT code divides it among the atoms, and another division would give other shares.", "zero_of_the_shifts": "The blank only adds HfO₂ to HfO₂, which should shift nothing, yet its vacuum step lies 0.26 ± 0.05 V from that of the stack with no layer, for an unknown cause. So the zero of these shifts is unsure by about that much, and those from the blank were mostly more negative than the measured ones.", "threshold_shift_of_all_cells_V": {"mean": -0.738, "standard_error": 0.068, "cells": 127, "mean_from_the_stack_with_no_layer": -0.471}, "r2SCAN": {"vacuum_step_hafnia_less_silica_eV": -0.616, "slab_gap_eV": 4.365, "highest_filled_state_shares": {"O": 0.96, "Si": 0.0, "Hf": 0.04, "La": 0.0, "Li": 0.0}, "lowest_empty_state_shares": {"O": 0.46, "Si": 0.05, "Hf": 0.16, "La": 0.32, "Li": 0.01}, "threshold_shift_V": -0.807, "largest_force_left_eV_per_angstrom": 0.061, "dopants": {"La": {"effective_coordination_number": 5.6, "oxygen_bond_angstrom": 2.457, "share_of_its_oxygens_on_Si": 0.47, "share_of_its_oxygens_on_Hf": 0.67}, "Li": {"effective_coordination_number": 2.99, "oxygen_bond_angstrom": 1.996, "share_of_its_oxygens_on_Si": 0.67, "share_of_its_oxygens_on_Hf": 0.33}}, "Si_O_Si_bridges": 39, "oxygens_on_one_Si": 18, "O_O_bonds": 0}, "structure_from_the_learned_potentials": {"cell_angstrom": [10.5, 10.5, 29.0], "elements": "O O Si O O O O O O Si Si O Si Si Si O O O Si O O O Si O O O Si Si O O Si O O O Si O Si O O Si O O O O O Si O Si O Si Si O O Si Si Si O O O O O Si O O O O Si Si O O O O Hf Hf O Hf O O Hf O Hf O O Hf Hf O Hf O Hf O O O O O O Hf O O O O O Hf O Hf O O Hf Hf O O Hf O O O O O O O O O Hf O O O O Hf O O Hf Hf Hf O O Hf O Hf Hf O O O O O Hf O O La La Li O La O O Li O O O O La La La O O", "tags": "100001000111110101000100000111101001000111011101100111001001000100101010111212121111222121222211111122111121212122212122121122121111222222221122111111111111111111", "positions_angstrom": [[5.404, 4.363, 10.186], [2.27, 1.735, 8.388], [4.449, 5.534, 6.191], [8.019, 7.15, 5.198], [8.524, 3.012, 6.423], [8.381, 3.584, 15.327], [5.318, 6.712, 5.45], [0.569, 9.319, 8.638], [6.514, 10.289, 7.688], [2.906, 0.804, 9.55], [6.54, 8.856, 11.576], [6.098, 8.755, 9.96], [6.935, 2.88, 15.209], [1.783, 7.669, 12.135], [6.81, 8.898, 8.506], [10.222, 2.952, 11.037], [5.598, 1.404, 5.825], [8.364, 9.01, 9.109], [6.651, 0.181, 6.09], [6.735, 7.722, 7.396], [9.37, 0.597, 7.842], [8.407, 0.397, 17.968], [8.494, 4.187, 7.535], [1.124, 5.967, 8.314], [9.398, 8.479, 6.889], [2.342, 7.92, 7.167], [1.857, 1.486, 6.8], [9.487, 4.08, 10.144], [4.159, 1.056, 10.482], [1.687, 3.946, 14.891], [7.22, 1.295, 12.502], [7.057, 4.287, 8.236], [6.284, 5.079, 12.507], [2.818, 5.676, 6.097], [5.484, 4.293, 8.58], [1.647, 1.181, 10.612], [4.62, 2.615, 6.323], [8.17, 0.663, 5.654], [8.886, 5.684, 7.119], [2.705, 3.314, 13.802], [2.092, 6.733, 10.768], [1.956, 2.692, 12.517], [1.88, 10.378, 6.569], [5.314, 8.038, 12.286], [2.051, 9.263, 12.056], [1.332, 5.594, 9.89], [4.791, 5.529, 7.786], [1.331, 2.729, 11.017], [2.804, 7.11, 13.315], [1.972, 9.331, 7.802], [1.638, 6.504, 6.847], [8.726, 0.812, 12.636], [8.013, 8.407, 12.047], [6.601, 4.087, 11.284], [9.27, 1.555, 6.519], [6.573, 7.714, 5.776], [1.906, 4.068, 10.204], [0.367, 1.914, 6.242], [4.869, 4.063, 5.591], [6.28, 10.454, 12.117], [4.868, 2.918, 7.925], [9.285, 6.987, 6.237], [3.149, 9.836, 8.794], [6.787, 2.484, 11.466], [9.59, 3.572, 8.563], [6.321, 9.27, 5.304], [9.633, 0.157, 16.901], [9.541, 9.507, 8.145], [6.34, 8.656, 19.447], [3.066, 2.214, 6.003], [10.268, 5.512, 10.377], [0.346, 6.641, 5.845], [4.896, 4.923, 19.719], [7.962, 9.786, 19.632], [9.956, 0.33, 20.195], [3.054, 0.673, 22.265], [6.666, 5.862, 20.12], [8.303, 9.764, 21.786], [0.662, 9.204, 19.675], [6.552, 7.359, 23.799], [2.646, 6.827, 18.333], [3.727, 8.396, 17.441], [3.701, 4.528, 13.435], [4.44, 9.332, 19.35], [10.053, 5.92, 22.276], [3.049, 4.546, 23.75], [8.307, 3.256, 23.372], [1.751, 4.876, 17.948], [4.805, 8.507, 23.37], [0.312, 9.859, 17.758], [1.305, 7.036, 21.984], [4.802, 1.791, 21.979], [4.804, 7.038, 21.981], [3.051, 9.797, 23.733], [3.011, 5.827, 20.153], [8.527, 6.405, 19.286], [5.95, 4.17, 15.391], [2.337, 6.548, 16.207], [4.534, 5.807, 17.991], [10.485, 2.969, 18.935], [10.052, 7.358, 23.799], [3.054, 5.92, 22.276], [0.749, 7.469, 18.323], [1.326, 4.158, 19.72], [3.386, 0.493, 20.089], [4.844, 0.213, 17.912], [6.553, 5.923, 22.273], [4.434, 1.907, 19.102], [10.057, 2.106, 23.792], [4.206, 9.946, 14.918], [8.304, 8.51, 23.371], [3.708, 2.395, 17.244], [8.308, 4.515, 21.793], [1.308, 1.79, 21.974], [1.299, 9.762, 21.786], [2.657, 8.438, 19.729], [6.556, 9.802, 23.742], [1.32, 8.719, 15.164], [4.809, 9.763, 21.787], [10.058, 4.548, 23.75], [10.469, 7.885, 16.524], [3.054, 2.103, 23.799], [8.536, 7.397, 17.518], [10.164, 1.458, 16.166], [4.799, 4.512, 21.793], [4.803, 3.256, 23.374], [6.681, 0.828, 20.148], [6.554, 4.549, 23.744], [3.272, 8.178, 15.457], [4.642, 1.056, 16.076], [4.745, 6.264, 13.128], [9.967, 6.215, 15.54], [8.302, 7.039, 21.982], [10.055, 0.671, 22.266], [6.553, 2.109, 23.795], [1.304, 8.506, 23.37], [6.553, 0.673, 22.267], [3.056, 7.356, 23.802], [10.053, 9.8, 23.741], [8.305, 1.79, 21.979], [3.594, 2.083, 14.443], [3.241, 3.331, 19.78], [1.306, 3.255, 23.372], [1.304, 4.511, 21.791], [10.149, 5.567, 20.138], [9.936, 9.555, 13.383], [3.758, 0.242, 12.554], [9.215, 7.02, 11.445], [9.282, 9.475, 15.757], [10.448, 3.665, 16.553], [8.375, 4.785, 18.023], [4.916, 6.816, 14.98], [1.208, 5.995, 14.599], [9.384, 8.279, 19.883], [5.9, 3.29, 19.169], [6.444, 1.805, 16.333], [8.052, 4.536, 10.692], [3.787, 4.593, 16.196], [8.238, 2.712, 19.486], [7.645, 5.855, 15.992], [0.226, 7.479, 12.519], [6.64, 1.933, 13.891]]}, "structure_after_r2SCAN": {"cell_angstrom": [10.5, 10.5, 29.0], "elements": "O O Si O O O O O O Si Si O Si Si Si O O O Si O O O Si O O O Si Si O O Si O O O Si O Si O O Si O O O O O Si O Si O Si Si O O Si Si Si O O O O O Si O O O O Si Si O O O O Hf Hf O Hf O O Hf O Hf O O Hf Hf O Hf O Hf O O O O O O Hf O O O O O Hf O Hf O O Hf Hf O O Hf O O O O O O O O O Hf O O O O Hf O O Hf Hf Hf O O Hf O Hf Hf O O O O O Hf O O La La Li O La O O Li O O O O La La La O O", "tags": "100001000111110101000100000111101001000111011101100111001001000100101010111212121111222121222211111122111121212122212122121122121111222222221122111111111111111111", "positions_angstrom": [[5.358, 4.311, 10.179], [2.27, 1.735, 8.388], [4.449, 5.534, 6.191], [8.019, 7.15, 5.198], [8.524, 3.012, 6.423], [7.967, 3.175, 15.201], [5.318, 6.712, 5.45], [0.569, 9.319, 8.638], [6.514, 10.289, 7.688], [2.784, 0.763, 9.573], [6.357, 8.609, 11.526], [6.032, 8.592, 9.887], [6.523, 2.47, 15.106], [1.563, 7.486, 12.163], [6.81, 8.898, 8.506], [10.044, 2.856, 11.042], [5.598, 1.404, 5.825], [8.351, 9.038, 9.112], [6.651, 0.181, 6.09], [6.735, 7.722, 7.396], [9.37, 0.597, 7.842], [7.92, -0.062, 17.882], [8.494, 4.187, 7.535], [1.124, 5.967, 8.314], [9.398, 8.479, 6.889], [2.342, 7.92, 7.167], [1.857, 1.486, 6.8], [9.37, 4.016, 10.157], [3.927, 1.066, 10.613], [1.322, 3.556, 14.765], [6.988, 1.064, 12.4], [7.057, 4.287, 8.236], [6.102, 4.811, 12.589], [2.818, 5.676, 6.097], [5.484, 4.293, 8.58], [1.362, 1.027, 10.423], [4.62, 2.615, 6.323], [8.17, 0.663, 5.654], [8.886, 5.684, 7.119], [2.427, 3.006, 13.715], [1.966, 6.594, 10.8], [1.77, 2.38, 12.401], [1.88, 10.378, 6.569], [5.134, 7.758, 12.198], [1.784, 9.088, 12.103], [1.222, 5.49, 9.874], [4.791, 5.529, 7.786], [1.135, 2.557, 10.929], [2.604, 6.923, 13.317], [1.972, 9.331, 7.802], [1.638, 6.504, 6.847], [8.485, 0.601, 12.618], [7.821, 8.162, 12.013], [6.498, 3.924, 11.307], [9.27, 1.555, 6.519], [6.573, 7.714, 5.776], [1.731, 3.937, 10.179], [0.367, 1.914, 6.242], [4.869, 4.063, 5.591], [6.078, 10.213, 11.988], [4.868, 2.918, 7.925], [9.285, 6.987, 6.237], [3.149, 9.836, 8.794], [6.708, 2.315, 11.374], [9.59, 3.572, 8.563], [6.321, 9.27, 5.304], [9.157, -0.288, 16.834], [9.541, 9.507, 8.145], [5.893, 8.107, 19.363], [3.066, 2.214, 6.003], [10.148, 5.448, 10.334], [0.346, 6.641, 5.845], [4.387, 4.396, 19.657], [7.486, 9.284, 19.539], [9.447, -0.187, 20.114], [2.532, 0.119, 22.18], [6.152, 5.318, 20.052], [7.782, 9.211, 21.701], [0.192, 8.698, 19.601], [6.03, 6.806, 23.715], [2.194, 6.347, 18.253], [3.316, 7.937, 17.409], [3.39, 4.266, 13.392], [3.991, 8.822, 19.286], [9.531, 5.367, 22.191], [2.528, 3.993, 23.665], [7.785, 2.702, 23.288], [1.268, 4.411, 17.846], [4.283, 7.954, 23.286], [-0.19, 9.391, 17.698], [0.783, 6.483, 21.899], [4.28, 1.238, 21.895], [4.282, 6.485, 21.897], [2.529, 9.243, 23.648], [2.488, 5.304, 20.07], [8.001, 5.923, 19.209], [5.542, 3.741, 15.361], [2.01, 6.081, 16.106], [4.07, 5.333, 17.956], [9.998, 2.501, 18.789], [9.53, 6.805, 23.714], [2.532, 5.366, 22.192], [0.3, 7.001, 18.231], [0.814, 3.686, 19.615], [2.863, -0.044, 20.011], [4.419, -0.254, 17.868], [6.031, 5.369, 22.188], [3.918, 1.395, 19.081], [9.535, 1.552, 23.708], [3.777, 9.563, 14.878], [7.782, 7.957, 23.286], [3.276, 1.932, 17.198], [7.787, 3.961, 21.708], [0.786, 1.237, 21.889], [0.777, 9.209, 21.701], [2.207, 7.919, 19.666], [6.034, 9.249, 23.658], [0.92, 8.295, 15.192], [4.287, 9.21, 21.702], [9.536, 3.995, 23.666], [9.982, 7.453, 16.471], [2.532, 1.549, 23.715], [8.072, 6.958, 17.45], [9.714, 0.99, 16.077], [4.277, 3.959, 21.709], [4.281, 2.702, 23.29], [6.159, 0.276, 20.07], [6.032, 3.996, 23.66], [2.877, 7.767, 15.42], [4.256, 0.617, 16.07], [4.494, 5.987, 13.1], [9.553, 5.784, 15.464], [7.78, 6.486, 21.897], [9.534, 0.118, 22.182], [6.032, 1.555, 23.711], [0.782, 7.953, 23.286], [6.032, 0.12, 22.183], [2.534, 6.803, 23.717], [9.531, 9.247, 23.656], [7.783, 1.237, 21.895], [3.298, 1.776, 14.394], [2.709, 2.818, 19.705], [0.784, 2.702, 23.287], [0.782, 3.958, 21.706], [9.617, 5.047, 20.046], [9.649, 9.307, 13.395], [3.595, -0.035, 12.587], [9.014, 6.737, 11.502], [8.818, 9.039, 15.677], [10.019, 3.228, 16.421], [7.869, 4.332, 17.933], [4.672, 6.478, 14.942], [0.79, 5.599, 14.553], [8.917, 7.772, 19.805], [5.394, 2.766, 19.123], [6.076, 1.338, 16.19], [7.947, 4.461, 10.756], [3.385, 4.124, 16.154], [7.753, 2.245, 19.408], [7.188, 5.449, 15.881], [0.022, 7.217, 12.543], [6.219, 1.618, 13.73]]}, "run_times": ["melt and quench of 2 cells with the learned potential PET-MAD, 64 runs (162 atoms): 2,010 to 5,324 s each on 4 vCPUs (AMD EPYC, Intel Xeon).", "r²SCAN relaxation, 127 runs (162 atoms): 122 to 1,111 s each on 16 vCPUs (AMD EPYC, Intel Xeon).", "HSE06 single point, 4 runs (162 atoms): 418 to 564 s each on 16 vCPUs (AMD EPYC)."]}